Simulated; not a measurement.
{"formula": "AuZn11In", "space_group": "C2/m", "property": "Mössbauer parameters", "of": {"nucleus": "197Au"}, "method": {"name": "r²SCAN", "program": "dft", "known_error": "Those of linear gold(I) were 11 to 38% too small, and those of square-planar gold(III) up to 1.9 mm/s off, most of all where the measured one is near zero."}, "notes": ["Spin–orbit coupling is left out, which can move the gradients at and beside Au and In. In our tests it moved some heavy elements' by next to nothing, and Bi's in Bi₂Se₃ by over half.", "The line was fitted to shifts from −1.47 to +2.45 mm/s, so one outside that range may be further off."], "structure": {"cell": {"a": 5.107, "b": 13.213, "c": 6.485, "beta": 108.19}, "sites": [["Au", "2a", 0, 0, 0], ["Zn", "2b", 0, 0.5, 0], ["Zn", "4f", 0.25, 0.25, 0.5], ["Zn", "8j", 0.1127, 0.1158, 0.7189], ["Zn", "8j", 0.1529, 0.3211, 0.8562], ["In", "2d", 0, 0.5, 0.5]], "relaxed_in": "r²SCAN", "starting_structure": "a calculated one from the Alexandria database"}, "values": {"sites": {"Au": {"isomer_shift_mm_per_s": null, "quadrupole_splitting_mm_per_s": -1.81, "Vzz_1e21_V_per_m2": -15.5, "asymmetry": 0.79, "Vzz_axis": "at 34° to its shortest bond (to Zn)"}}}, "ground_state": {"method": "r²SCAN", "program": "dft", "energy_above_hull_meV_per_atom": 82, "magnetic_order": "none"}, "notes_on_the_results": {"notes": ["The parameters are for atoms at rest. Velocities are for the γ ray of 77.3 keV. The splitting has the sign of eQVzz, for the ground level's tabulated quadrupole moment Q of +547 mb (Stone, IAEA, INDC(NDS)-0833, 2021).", "At Au the isomer shift comes out as +3.11 mm/s.", "By Löwdin's projections in the DFT code, Au's d orbitals hold 9.75 electrons, and dxy + dx²−y² − (dxz + dyz)/2 − dz² is +0.03, with z along the axis of Vzz. These counts move charge from anions to cations, so they compare only between sites with like neighbours, and to about 0.03 electron. A positive imbalance makes Vzz more positive, but uneven p orbitals, which aren't counted, often outweigh it.", "The isomer shift is against a source in Pt, from the density at the nucleus by a straight line that is fitted to the measured shifts of 12 sites. It misses those by nearly a fifth of their range, so the shift isn't given as a value."]}, "run_times": {"this_property": ["r²SCAN single point with electric field gradients (13 atoms, 960 k-points): 36 s on 16 vCPUs (Intel Xeon).", "r²SCAN single point with electric field gradients on a coarser k-mesh as a check (13 atoms, 450 k-points): 76 s on 4 vCPUs (Intel Xeon).", "r²SCAN single point (13 atoms, 450 k-points): 20 s on 16 vCPUs (AMD EPYC).", "Together these used 20 vCPU-minutes."]}}